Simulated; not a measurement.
{"formula": "CuC12N4H8Br2", "space_group": "P-1", "property": "effective masses", "method": {"name": "r²SCAN+rVV10 without spin–orbit coupling or phonons, as the bare bands' conductivity masses, averaged over each edge's carriers at 300 K", "program": "The DFT code and BoltzTraP2 26.3.1"}, "notes": ["A carrier's mass is the harmonic mean over directions.", "The distance to the next band is the least at one k-point, among the states within 0.1 eV of the edge.", "A density-of-states mass is that of one band with both spins which would hold as many carriers.", "The moments are held in their order, which a real crystal may have lost at 300 K. Another order, even of nearly the same energy, can halve or double a heavy mass.", "Values are capped at 50 mₑ. A heavier mass is only rough, and the interpolation's noise can make it far too light.", "Coordinates of k are in the reciprocal axes of the conventional cell.", "The remaining notes are on the crystal's structure and ground state.", "Without a U, the gap in r²SCAN+rVV10 of a compound with moments on an open d shell can be several times too narrow.", "r²SCAN+rVV10 can choose the wrong magnetic order, or give one to a crystal that really has none."], "caution": "Some of these results are doubtful; see the notes after them.", "structure": {"cell": {"a": 7, "b": 7.041, "c": 7.91, "alpha": 116.08, "beta": 106.94, "gamma": 100.02}, "sites": [["Cu", "1a", 0, 0, 0], ["C", "2i", 0.2029, 0.1663, 0.4398], ["C", "2i", 0.3127, 0.2467, 0.7906], ["C", "2i", 0.3681, 0.2437, 0.6305], ["C", "2i", 0.3851, 0.7222, 0.5163], ["C", "2i", 0.4203, 0.696, 0.3453], ["C", "2i", 0.4428, 0.1883, 0.2962], ["N", "2i", 0.2403, 0.1353, 0.2755], ["N", "2i", 0.257, 0.2334, 0.9103], ["H", "2i", 0.0382, 0.1284, 0.4185], ["H", "2i", 0.2248, 0.6732, 0.5059], ["H", "2i", 0.2894, 0.6321, 0.1977], ["H", "2i", 0.4662, 0.1589, 0.1587], ["Br", "2i", 0.1325, 0.6925, 0.8579]], "relaxed_in": "r²SCAN+rVV10", "starting_structure": "a measured one from the Crystallography Open Database"}, "values": {"electron_mass_mₑ": 18, "electron_masses_by_direction_mₑ": {"at 15° from [1−1−1]": 8.8, "at 21° from [111]": 30, "at 19° from c": "over 50"}, "electron_density_of_states_mass_mₑ": 9.0, "effective_density_of_conduction_states_at_300_K_per_cm3": 6.7e+20, "conduction_bottom_at": "near k = (−0.37, 0.49, 0.23)", "distance_to_the_next_conduction_band_of_its_spin_eV": 0.91, "distance_to_the_conduction_bottom_of_the_other_spin_eV": 0.96, "hole_mass_mₑ": 16, "hole_masses_by_direction_mₑ": {"at 3° from a": 8.2, "at 8° from the normal to the ac plane": 24, "at 17° from c": "over 50"}, "hole_density_of_states_mass_mₑ": 11, "effective_density_of_valence_states_at_300_K_per_cm3": 8.6e+20, "valence_top_at": "Γ", "distance_to_the_next_valence_band_of_its_spin_eV": 0.58, "distance_to_the_valence_top_of_the_other_spin_eV": 0.51}, "ground_state": {"method": "r²SCAN+rVV10", "program": "dft", "energy_above_hull_meV_per_atom": 305, "magnetic_order": "ferromagnetic", "kind_of_order_is_decided_in_this_method": false}, "notes_on_the_results": {"notes": ["Electrons, whose edge lies at a point near k = (−0.37, 0.49, 0.23): 8.84 mₑ at 15° from [1−1−1], 30.1 at 21° from [111] and 51 at 19° from c, with a harmonic mean of 18.1. Their density-of-states mass, that of one band with both spins which would hold as many carriers as all their valleys do, is 8.97 mₑ. At the edge's own wavevector, the next band of its spin lies 1.13 eV higher. Among the states within 0.1 eV of the edge, that vertical distance falls to about 0.91 eV. The other spin's edge lies about 0.96 eV higher.", "Holes, whose edge lies at Γ: 8.21 mₑ at 3° from a, 23.9 at 8° from the normal to the ac plane and 52 at 17° from c, with a harmonic mean of 16.4. Their density-of-states mass, that of one band with both spins which would hold as many carriers as all their valleys do, is 10.5 mₑ. At the edge's own wavevector, the next band of its spin lies 0.75 eV lower. Among the states within 0.1 eV of the edge, that vertical distance falls to about 0.58 eV. The other spin's edge lies about 0.51 eV lower.", "HSE06 puts the valence top near k = (0, 0.33, −0.67), so the holes' masses may differ from these.", "The gap of these bands, 1.31 eV, is well under HSE06's, 2.98, but HSE06 can overstate the gaps of such compounds, so either may be the nearer.", "The remaining notes are on the crystal's structure and ground state.", "Its volume ends 5% smaller than in the measured structure from which it began. The calculation leaves out thermal and zero-point expansion.", "The magnetic order is undecided, since the lowest states are too close to rank with confidence."], "on_the_method": {"known_error": "We have no test on magnets or on crystals of molecules or on bands as narrow as its electrons' and holes', whose masses depend strongly on the functional, and whose real carriers often hop as small polarons."}}, "run_times": {"this_property": ["r²SCAN+rVV10 single point with band energies, 5 runs (27 atoms, 160 k-points, spin-polarised): from 16 s (bands at 2 k-points) to 42 s (bands at 320 k-points) on 16 vCPUs, summing to 2.6 min.", "BoltzTraP2, band interpolation and Boltzmann transport (27 atoms, 2 bands, 347 irreducible k-points): 2 s on 4 vCPUs (AMD EPYC).", "Together these used 41 vCPU-minutes."]}}